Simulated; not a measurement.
{"reaction": "PH2(SiH3) → PH + SiH4", "what": "Reductive elimination of H–SiH3 from (silyl)phosphine, in the gas", "ligands": {"SiH3": "silyl"}, "about": "Each species is calculated as one uncharged molecule in vacuum, in its lowest form found, whatever its form in a real solid, liquid or vapour. Molecules are chosen to fill series, and some have never been made.", "series": ["Reductive elimination of H–SiH3 from MH2(SiH3), in the gas", "Reductive elimination of H–X from PH2X, in the gas"], "method": {"program": "The DFT code, in Gaussian basis sets, with all electrons and scalar relativity (X2C).", "structures": "Shapes, conformers and spins were searched with the learned potential OrbMol-v2. The lowest few of each spin were then relaxed in PBE0-D3(BJ), which also gave the harmonic vibrations. That used x2c-TZVPPall on C and H, and the energies' basis on other atoms.", "energies": "Single points on those structures, each with a search for lower electronic states, in x2c-TZVPPall (quadruple zeta from K on) with added diffuse functions, and with no counterpoise correction. Open shells are unrestricted, and so is a singlet where that lowers it. Each species has the spin that is lowest in ωB97M-V, which is the main method. ωB97M(2) is a double hybrid.", "CCSD(T)": "On restricted Hartree–Fock orbitals, in x2c-TZVPPall, plus MP2's change on going to x2c-QZVPPall with added diffuse functions. Hf to Hg instead have cc-pwCVTZ-PP and cc-pwCVQZ-PP, with core potentials. The valence is correlated, with any shells just under it, and the rest is frozen. It isn't extrapolated to a complete basis.", "thermal_terms": "An ideal gas at 1 bar, of rigid rotors with PBE0-D3(BJ)'s unscaled harmonic vibrations. The entropy of modes under about 100 cm⁻¹ is damped by Grimme's formula. Only one conformer counts, so entropies and free energies of floppy molecules are rough. All the methods share these terms, and the spin–orbit shift.", "charges_and_bond_orders": "Intrinsic charges and spin populations come from the DFT code's own form of intrinsic atomic orbitals, and bond orders are Wiberg–Mayer indices in similar orbitals.", "spin_orbit_coupling": "Only degenerate radicals' first-order lowering is counted, from their PBE0 orbitals, or for a free atom from the DFT code's built-in PBE atom."}, "check_against_measurements": "This reaction counts as unchecked, as the check had too few cases like it. On 16 measured enthalpies of reductive elimination (of H2, CH4, SiH4 or a halogen, mostly from groups 13 and 14), ωB97M-V is off by a mean of 11 kJ/mol (3.7%), and passes the marks that were set beforehand.", "check_of_the_search": "Of 139 random reactions that were searched again, with 2.5 times the effort and other random starts, 0 of 263 species and 2 of 32 saddles came out over 4 kJ/mol lower. The largest fall in a barrier was 41 kJ/mol (13%). The reaction enthalpies moved by a mean of 0.1 kJ/mol (0.04%). That leaves out 1 whose repeat hadn't ended.", "products_less_reactants": {"enthalpy_at_298_K_kJ_per_mol": {"ωB97M-V": 242.4, "PBE0-D3(BJ)": 242.7, "r²SCAN-D4": 234.5, "ωB97M(2)": 235.4, "CCSD(T)": 227.7}, "agreement": "The 5 values agree on its sign. They span 15 kJ/mol, or 6% of ωB97M-V's.", "its_parts_kJ_per_mol": {"ωB97M-V electronic energy": 252.3, "spin–orbit shift": 0.0, "PBE0-D3(BJ) zero-point energy": -14.6, "heating to 298 K": 4.8}, "PBE0-D3(BJ)_entropy_at_298_K_J_per_mol_K": 121, "ωB97M-V_Gibbs_energy_at_1_bar_kJ_per_mol": {"298 K": 206, "500 K": 182, "700 K": 158}, "D3(BJ)_dispersion's_part_of_PBE0's_value_kJ_per_mol": 6.3}, "barrier": {"path": "One step, in the reactant's spin, in which a hydrogen moves from the centre to the ligand, which leaves. No other mechanism was searched, and one may be faster. No saddle in the product's spin was searched, nor the crossing to it, so the real rate may be higher or lower by powers of ten.", "no_result": "The learned potential OrbMol-v2 found a saddle point, but neither PBE0-D3(BJ) nor ωB97M-V gave one from it that joins these reactants and products. That doesn't show that there is none."}, "species": [{"species": "PH2(SiH3)", "name": "(silyl)phosphine", "formula": "H5PSi", "spin": "singlet", "starts_relaxed": {"by the learned potential": 24, "by DFT, until clearly higher": 3}, "in_PBE0-D3(BJ)": {"bonds_to_the_centre": [{"ligand": "H", "count": 2, "distances_Å": {"P–H": 1.421}, "bond_order": 0.98, "relaxed_force_constant_N_per_m": 331, "ligand's_intrinsic_charge_e": 0.01}, {"ligand": "SiH3", "count": 1, "distances_Å": {"P–Si": 2.255}, "bond_order": 1.02, "relaxed_force_constant_N_per_m": 190, "ligand's_intrinsic_charge_e": 0.11}], "angles_degrees": {"H–P–H": [93], "H–P–Si": [94]}, "centre's_charge_e": {"intrinsic": -0.13, "Bader": 0.43}, "dipole_moment_D": 0.64, "highest_filled_level_eV": -7.65, "orbital_gap_eV": 7.31, "zero_point_energy_kJ_per_mol": 110.1, "entropy_at_298_K_J_per_mol_K": 280, "strongest_harmonic_infrared_bands_[cm⁻¹,km/mol]": [[896, 257], [937, 43], [2213, 72], [2225, 175], [2408, 36]], "atoms_Å": "P 0.000 0.000 0.000; H 0.217 0.869 -1.103; H -1.394 0.269 0.045; Si 0.501 1.582 1.527; H 1.973 1.781 1.517; H 0.092 1.081 2.864; H -0.164 2.887 1.277"}}, {"species": "PH", "name": "phosphorus monohydride", "formula": "HP", "spin": "triplet", "⟨S²⟩_in_ωB97M-V": 2.004, "spins_tried": ["singlet", "triplet"], "starts_relaxed": {"by the learned potential": 18, "by DFT, until clearly higher": 2}, "in_PBE0-D3(BJ)": {"bonds_to_the_centre": [{"ligand": "H", "count": 1, "distances_Å": {"P–H": 1.427}, "bond_order": 1.0, "relaxed_force_constant_N_per_m": 323, "ligand's_intrinsic_charge_e": 0.02}], "centre's_charge_e": {"intrinsic": -0.02, "Bader": 0.52}, "centre's_intrinsic_spin_population": 2.04, "dipole_moment_D": 0.44, "highest_filled_level_eV": -7.4, "orbital_gap_eV": 4.52, "zero_point_energy_kJ_per_mol": 14.2, "entropy_at_298_K_J_per_mol_K": 196, "strongest_harmonic_infrared_bands_[cm⁻¹,km/mol]": [[2372, 63]], "atoms_Å": "P 0.000 0.000 0.000; H -0.622 0.498 1.184"}}, {"species": "SiH4", "name": "silane", "formula": "H4Si", "smiles": "[SiH4]", "spin": "singlet"}], "run_times": ["search over shapes, conformers and spins, with the learned potential OrbMol-v2, 3 runs (2 to 7 atoms): 10 to 26 s each on 4 vCPUs (AMD EPYC).", "PBE0-D3(BJ) relaxations and vibrations, in the DFT code, 3 runs (2 to 7 atoms): 7 to 47 s each on 4 vCPUs (AMD EPYC).", "single points in four functionals, with PBE0's charges and bond orders, in the DFT code, 3 runs (2 to 7 atoms): 8 to 32 s each on 4 vCPUs (AMD EPYC).", "CCSD(T) in a triple-zeta basis, and MP2 in a quadruple-zeta one, in the DFT code (7 atoms): 11 s on 8 vCPUs (AMD EPYC).", "CCSD(T) in a triple-zeta basis, and MP2 in a quadruple-zeta one, in the DFT code, 2 runs (2 to 5 atoms): 4 to 5 s each on 4 vCPUs (AMD EPYC).", "search for the saddle point, with the learned potential OrbMol-v2 (7 atoms): 66 s on 4 vCPUs (AMD EPYC).", "PBE0-D3(BJ) saddle search and vibrations, in the DFT code (7 atoms): 213 s on 4 vCPUs (AMD EPYC).", "ωB97M-V saddle search, relaxations and vibrations, in the DFT code (7 atoms): 96 s on 4 vCPUs (AMD EPYC)."]}